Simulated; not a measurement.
{"formula": "La3Co4Ge4", "space_group": "I-43m", "property": "altermagnetism and spin splitting", "method": {"name": "r²SCAN", "program": "dft", "known_error": "Its classing of a given order agreed with a second analysis for all 137 antiferromagnets in our tests, so it is as sure as the calculated order and structure."}, "notes": ["The remaining notes are on the crystal's structure and ground state.", "r²SCAN puts the magnetic metals Cr, Fe and Co too low in energy beside many of their compounds, so one that has been made can seem unstable, most of all where that element is among its competing phases.", "r²SCAN can give a metal moments that are too large, or that the real one lacks, and can choose the wrong order."], "caution": "The crystal's structure or ground state is in some doubt; see the notes after the results.", "values": {"is_altermagnet": false, "largest_spin_moment_within_a_sphere_μB": 1.11, "best_other_order_less_best_altermagnet_meV_per_magnetic_atom": -55}, "structure": {"cell": {"a": 7.443}, "sites": [["La", "6b", 0, 0.5, 0.5], ["Co", "8c", 0.1285, 0.1285, 0.1285], ["Ge", "8c", 0.3113, 0.3113, 0.3113]], "relaxed_in": "r²SCAN", "starting_structure": "a calculated one from the Alexandria database"}, "ground_state": {"method": "r²SCAN", "program": "dft", "energy_above_hull_meV_per_atom": 40, "magnetic_order": "antiferromagnetic"}, "notes_on_the_results": {"notes": ["In the calculated order, spins are parallel out to 2.71 Å, and opposed in all of the Co–Co pairs at 4.52 Å and in none at 5.85 Å. The real crystal's pattern can be another.", "It isn't an altermagnet, since a translation takes one spin's atoms to the other's, which makes the two spins' bands the same at every k-point. Of the orders that were searched, the best altermagnet lies 55 meV per Co higher. That compares the best order of each sort on the structure and k-points of the search's rougher runs, and so leaves out what each gains by relaxing.", "The remaining notes are on the crystal's structure and ground state.", "Learned potentials relaxed some other structures of this formula and put them higher, and DFT didn't calculate them, so one may still be lower."]}}